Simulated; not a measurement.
{"formula": "La11V4O26", "space_group": "P-1", "property": "surface energy and work function", "of": {"face": "(0 0 1)", "terminations": ["O, with La at 0.16 Å and O at 0.59 Å beneath it as cut", "O, with O at 0.54 Å and LaVO at 1.05 Å beneath it as cut"]}, "method": {"name": "r²SCAN on a slab", "program": "dft", "known_error": "In our r²SCAN tests on four faces of Fe and Ni, work functions were 0.25 to 1.0 eV too low, and Fe's mean surface energy matched measurement; other magnets' are untested."}, "notes": ["The slab was started in the crystal's magnetic order, and no other was tried at the face.", "The surface stress is rough: in our test on one face of a metal, it went from 0.8 to 1.9 N/m with the mesh and the thickness.", "The moments are sizes, for each element's outermost atoms, however deep those lie. Each is within a sphere whose radius is about 0.4 of its atom's shortest bond, so a change in that bond at the face changes the value by that alone.", "The cut breaks 13.3 La–O (2.35 to 2.69 Å) bonds per nm², for the two new faces together.", "The slab's two sides differ, so its energy and stress are their means, and any pair of numbers is in the order of the terminations.", "The slab's atoms weren't shaken in DFT, so any distortion that orders the orbitals at the face may have been missed. In our tests with a U on six faces whose ions have a choice of orbitals, shaking lowered two surface energies, by 12 and 23%.", "The slab is bare and stoichiometric. A learned potential (PET-OMat) chose its cut and starting positions, from which r²SCAN relaxed it, with its middle held. A reconstruction may have been missed, and no other thickness was tried.", "The remaining notes are on the crystal's structure and ground state.", "Without a U, r²SCAN can turn an insulating oxide or halide with moments into a metal.", "r²SCAN can give a metal moments that are too large, or that the real one lacks, and can choose the wrong order."], "caution": "Some of these results are doubtful; see the notes after them.", "values": {"mean_surface_energy_J_per_m2": 0.74, "work_function_eV": [2.84, 3.32], "mean_tensile_surface_stress_averaged_over_directions_N_per_m": 0.2, "outer_atoms_move_out_from_slab_middle_A": [{"O": -0.37}, {"O": 0.1}], "moment_within_spheres_of_topmost_atoms_μB": [{"V": 0.01}, {"V": 0.0}], "their_moment_within_spheres_in_the_crystal_μB": [{"V": 0.0}, {"V": 0.36}]}, "structure": {"cell": {"a": 7.086, "b": 10.186, "c": 10.284, "alpha": 77.74, "beta": 71.59, "gamma": 69.94}, "sites": [["La", "1a", 0, 0, 0], ["La", "2i", 0.0885, 0.6544, 0.8396], ["La", "2i", 0.2199, 0.0156, 0.5951], ["La", "2i", 0.3238, 0.3637, 0.3412], ["La", "2i", 0.3765, 0.0292, 0.1934], ["La", "2i", 0.48, 0.6694, 0.0465], ["V", "2i", 0.0984, 0.3178, 0.8078], ["V", "2i", 0.2219, 0.7278, 0.4568], ["O", "2i", 0.0152, 0.9058, 0.7994], ["O", "2i", 0.0188, 0.4622, 0.6964], ["O", "2i", 0.0306, 0.2706, 0.4984], ["O", "2i", 0.103, 0.7354, 0.0641], ["O", "2i", 0.1746, 0.3918, 0.9158], ["O", "2i", 0.1958, 0.9057, 0.406], ["O", "2i", 0.2662, 0.2737, 0.1685], ["O", "2i", 0.2682, 0.1552, 0.7519], ["O", "2i", 0.3239, 0.6842, 0.5973], ["O", "2i", 0.3604, 0.6311, 0.3244], ["O", "2i", 0.3619, 0.9199, 0.0094], ["O", "2i", 0.443, 0.5797, 0.8663], ["O", "2i", 0.4503, 0.1078, 0.3851]], "relaxed_in": "r²SCAN", "starting_structure": "a calculated one from the Materials Project", "slab": {"atoms": 82, "thickness_A": 19.4, "surface_cell": {"a": 7.09, "b": 10.19, "gamma": 69.9}}}, "ground_state": {"method": "r²SCAN", "program": "dft", "energy_above_hull_meV_per_atom": 0, "magnetic_order": "ferromagnetic", "kind_of_order_is_decided_in_this_method": false}, "notes_on_the_results": {"notes": ["Relaxing moves La atoms by up to 1.3 Å, so the values are of a face that has rearranged, and may no longer end as it was cut.", "In r²SCAN+U (U = 1 eV on V) the crystal is a metal. Here it's relaxed and cut without the U, which our slabs keep only for closed shells, or for magnets with a clear gap. The slab's d or f electrons may still have settled in other orbitals than the crystal's, which isn't checked directly.", "The remaining notes are on the crystal's structure and ground state.", "The magnetic order is undecided, since the lowest states are too close to rank with confidence.", "The ground state's Fermi level lies less than 0.1 eV above a gap of about 2.8 eV, with 1 electron between them for every 41 atoms, and less than 0.1 eV below a gap of about 0.5 eV, with 1 hole between them for every 41 atoms. A functional without exact exchange, or a high symmetry, can spread out a carrier that the real crystal traps."]}, "run_times": {"this_property": ["The learned potential PET-OMat, first guess at the structure, which DFT may not use (41 atoms): 13 s on 4 vCPUs (AMD EPYC).", "The learned potential PET-OMat, screening and relaxations of candidate slabs, 5 runs: from 9 s (at most 96 atoms) to 16 min (at most 174 atoms, 9 faces) on 16 vCPUs (AMD EPYC), summing to 34 min.", "r²SCAN relaxation in a fixed cell, 2 runs (82 atoms, 24 k-points, spin-polarised, cell with vacuum): 10 min (10 steps) and 22 min (13 steps) on 16 vCPUs (AMD EPYC).", "r²SCAN relaxation in a fixed cell, 2 runs (164 atoms, 8 k-points, spin-polarised, cell with vacuum): 13 min (9 steps) and 27 min (21 steps) on 32 vCPUs (AMD EPYC).", "r²SCAN single point, 5 runs (spin-polarised): from 3.6 min (41 atoms, 360 k-points) to 16 min (164 atoms, 18 k-points, cell with vacuum) on 16 vCPUs (AMD EPYC), summing to 36 min.", "r²SCAN single point, 2 runs (spin-polarised, cell with vacuum): 7.5 min (82 atoms, 48 k-points) and 14 min (164 atoms, 18 k-points) on 32 vCPUs.", "r²SCAN single point with band energies, 2 runs (spin-polarised, cell with vacuum): 7.0 min (82 atoms, 48 k-points, bands at 17 k-points) and 15 min (164 atoms, 18 k-points, bands at 10 k-points) on 16 vCPUs (AMD EPYC).", "Together these used 66 vCPU-hours.", "These runs were for 4 cuts of its faces together."]}}